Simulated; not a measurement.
{"formula": "Mn2IrPt9", "space_group": "P4/mmm", "property": "relaxed structure and formation energy", "method": {"name": "r²SCAN", "program": "our DFT code", "known_error": "On magnetic metals in our tests, it missed measured formation enthalpies by 0.08 eV per atom and volumes by 2% on average. Its competing phases and elements may have used any of our builds. Put on one zero, their energies agreed within 0.13 meV per atom in nine of ten, but about one magnetic run in fifty ended in another state."}, "notes": ["A learned potential took the relaxation's first steps, and DFT finished it. No distortion of lower symmetry was looked for, except any that an order of spins or orbitals brings, so the crystal may be unstable against one.", "The values with spin–orbit coupling rest on a further run, with no atom moved and the spins started along c. All the others leave it out. In our tests on six compounds, our DFT code and VASP differed by 0.01 eV per atom on average in the coupling's effect on the formation energy.", "The hull is built from a list of measured and predicted phases of these elements, in the same method. Most of those were relaxed by a learned potential and then loosely by DFT, which in a few left the potential's cell as it was.", "In our tests the cohesive energies of 22 transition metals missed by 0.4 eV per atom on average, and a compound carries its elements' errors in proportion.", "The states at the Fermi level are averaged over about 0.1 eV.", "A label such as Pt1 counts that element's sites, in the structure's order.", "The formation energy is relative to antiferromagnetic δ-Mn (lower in r²SCAN than its usual form), fcc Ir and fcc Pt.", "Our list of phases has no other structure of this formula, so none was compared.", "The magnetic orders were compared without spin–orbit coupling, which is strong on Ir, and can change which is lowest.", "r²SCAN can give a metal moments that are too large, or that the real one lacks, and can choose the wrong order."], "structure": {"cell": {"a": 3.91, "c": 11.782}, "sites": [["Mn", "2g", 0, 0, 0.3338], ["Ir", "1a", 0, 0, 0], ["Pt", "1c", 0.5, 0.5, 0], ["Pt", "2e", 0, 0.5, 0.5], ["Pt", "2h", 0.5, 0.5, 0.3346], ["Pt", "4i", 0, 0.5, 0.1677]], "relaxed_in": "r²SCAN", "before_relaxation": {"source": "a calculated one from the Alexandria database", "space_group": "P4/mmm", "cell": {"a": 3.934, "c": 11.836}, "sites": [["Mn", "2g", 0, 0, 0.3334], ["Ir", "1a", 0, 0, 0], ["Pt", "1c", 0.5, 0.5, 0], ["Pt", "2e", 0, 0.5, 0.5], ["Pt", "2h", 0.5, 0.5, 0.3353], ["Pt", "4i", 0, 0.5, 0.1691]]}}, "values": {"formation_energy_eV_per_atom": -0.306, "energy_above_hull_meV_per_atom": 47, "cohesive_energy_eV_per_atom": 5.7, "band_gap_eV": 0.0, "states_at_fermi_level_per_eV_per_atom": 0.94, "unenhanced_sommerfeld_coefficient_mJ_per_K2_per_mol_of_atoms": 2.21, "density_g_per_cm3": 18.98, "volume_Å3_per_atom": 15.01, "magnetic_order": "antiferromagnetic", "kind_of_order_is_decided_in_this_method": true, "net_moment_μB_per_formula_unit": 0.0, "formation_energy_with_spin_orbit_eV_per_atom": -0.292, "band_gap_with_spin_orbit_eV": 0.0, "states_at_fermi_level_with_spin_orbit_per_eV_per_atom": 0.98, "dimensions_of_bonding": 3, "is_polar": false, "nearest_neighbours_Å": {"Ir–Pt": 2.76, "Mn–Pt": 2.76, "Pt–Pt": 2.76}, "neighbours": {"Mn": "12 Pt (4 at 2.76 and 8 at 2.77 Å) [cuboctahedron]", "Ir": "12 Pt (4 at 2.76 and 8 at 2.78 Å) [cuboctahedron]", "Pt1": "4 Ir at 2.76 Å and 8 Pt at 2.78 Å [cuboctahedron]", "Pt2": "8 Pt at 2.76 Å and 4 Mn at 2.77 Å [cuboctahedron]", "Pt3": "8 Pt (4 at 2.76 and 4 at 2.77 Å) and 4 Mn at 2.76 Å [cuboctahedron]", "Pt4": "8 Pt (4 at 2.76, 2 at 2.77 and 2 at 2.78 Å), 2 Mn at 2.77 Å and 2 Ir at 2.78 Å [cuboctahedron]"}, "shortest_distances_of_other_pairs_Å": {"Mn–Mn": 3.91, "Ir–Ir": 3.91, "Mn–Ir": 3.93}, "lowest_mixture_of_other_formulas": [{"formula": "MnPt5", "space_group": "Cmmm", "share_of_atoms": 0.75, "formation_energy_eV_per_atom": -0.357, "structure_is_from": "Alexandria"}, {"formula": "MnPt3", "space_group": "Pm-3m", "share_of_atoms": 0.167, "formation_energy_eV_per_atom": -0.515, "structure_is_from": "the Materials Project"}, {"formula": "Ir", "share_of_atoms": 0.083}], "energy_above_that_mixture_meV_per_atom": 47}, "run_times": {"relaxation_and_ground_state": ["The learned potential PET-OMat, first guess at the structure, which DFT may not use (12 atoms): 11 s on 4 vCPUs (AMD EPYC).", "Our DFT code, r²SCAN single point, 6 runs (12 atoms, spin-polarised): from 13 s (50 k-points) to 56 s (243 k-points, light settings) on 4 vCPUs (Intel Xeon), summing to 2.6 min.", "Our DFT code, r²SCAN single point, 14 runs (spin-polarised): from 15 s (24 atoms, 100 k-points, light settings) to 65 s (12 atoms, 784 k-points) on 16 vCPUs, summing to 8.3 min.", "Our DFT code, r²SCAN relaxation (12 atoms, 196 k-points, spin-polarised, 5 steps): 63 s on 16 vCPUs (Intel Xeon).", "Our DFT code, r²SCAN single point (12 atoms, 243 k-points, spin-polarised, light settings): 44 s on 4 vCPUs (Intel Xeon).", "Our DFT code, r²SCAN relaxation, 3 runs (spin-polarised, 4 steps): from 29 s (24 atoms, 100 k-points) to 70 s (12 atoms, 784 k-points) on 16 vCPUs (Intel Xeon), summing to 2.4 min.", "Our DFT code, r²SCAN single point with band energies (24 atoms, 392 k-points, bands at 77 k-points, spin-polarised): 2.3 min on 16 vCPUs (Intel Xeon).", "Our DFT code, r²SCAN single point with density of states (24 atoms, 98 k-points, 784-point k-mesh for the density of states, spin-polarised): 94 s on 16 vCPUs (Intel Xeon).", "Our DFT code, r²SCAN+SOC single point with density of states (24 atoms, 98 k-points, 784-point k-mesh for the density of states): 5.4 min on 16 vCPUs (Intel Xeon).", "Together these used 5.8 vCPU-hours."]}}